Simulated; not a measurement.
{"formula": "Li3SrTcN3", "space_group": "R-3", "property": "relaxed structure and formation energy", "method": {"name": "r²SCAN", "program": "dft", "known_error": "On compounds other than oxides and halides in our tests, it missed measured formation enthalpies by 0.06 eV per atom and volumes by 1.6% on average. Its competing phases and elements may have used any of our builds. Put on one zero, their energies agreed within 0.13 meV per atom in nine of ten, but about one magnetic run in fifty ended in another state."}, "notes": ["A learned potential took the relaxation's first steps, and DFT finished it. No distortion of lower symmetry was looked for, except any that an order of spins or orbitals brings, so the crystal may be unstable against one.", "In our tests the cohesive energies of 22 transition metals missed by 0.4 eV per atom on average, and a compound carries its elements' errors in proportion.", "The density takes Tc's mass number as 98.", "The formation energy is relative to bcc Li, fcc Sr (ferromagnetic in r²SCAN, unlike the real metal; the moments lower that metal by about 8 meV per Sr atom), hcp Tc and N₂ molecules.", "Our list of phases has no other structure of this formula, so none was compared.", "Technetium has no stable isotope, so this crystal is radioactive."], "values": {"formation_energy_eV_per_atom": -0.747, "energy_above_hull_meV_per_atom": 0, "cohesive_energy_eV_per_atom": 4.14, "band_gap_eV": 1.06, "gap_is_direct": false, "least_direct_gap_eV": 1.11, "density_g_per_cm3": 4.27, "volume_Å3_per_atom": 12.06, "magnetic_order": "none", "dimensions_of_bonding": 3, "is_polar": false, "nearest_neighbours_Å": {"Tc–N": 1.88, "Li–N": 2.02, "Sr–N": 2.66}, "neighbours": {"Li": "4 N at 2.02 to 2.27 Å [LiN₄ tetrahedron, uneven bonds, angles 90 to 120°]", "Sr": "6 N (3 at 2.66 and 3 at 2.77 Å) [SrN₆ octahedron, angles 81 to 102°]", "Tc": "3 N at 1.88 Å and 1 Tc at 2.33 Å [TcN₃, with angles of 110°]", "N": "1 Tc at 1.88 Å, 4 Li at 2.02 to 2.27 Å and 2 Sr at 2.66 and 2.77 Å"}, "shortest_distances_of_other_pairs_Å": {"Li–Li": 2.38, "Li–Tc": 2.63, "Li–Sr": 3.12, "Sr–Sr": 3.41, "Sr–Tc": 3.57}, "lowest_mixture_of_other_formulas": [{"formula": "Li6TcN4", "space_group": "P4_2/nmc", "share_of_atoms": 0.688, "formation_energy_eV_per_atom": -0.678, "structure_is_from": "Alexandria"}, {"formula": "Sr3TcN3", "space_group": "R-3", "share_of_atoms": 0.292, "formation_energy_eV_per_atom": -0.853, "structure_is_by_analogy": true}, {"formula": "Tc", "share_of_atoms": 0.021}], "energy_above_that_mixture_meV_per_atom": -32}, "structure": {"cell": {"a": 5.895, "c": 19.234}, "sites": [["Li", "18f", 0.0255, 0.3933, 0.3684], ["Sr", "6c", 0, 0, 0.1627], ["Tc", "6c", 0, 0, 0.4395], ["N", "18f", 0.0029, 0.3044, 0.5919]], "relaxed_in": "r²SCAN", "before_relaxation": {"source": "a guess, made by putting other elements into another crystal's structure, and relaxing or resizing it with learned potentials", "space_group": "R-3", "cell": {"a": 5.886, "c": 19.431}, "sites": [["Li", "18f", 0.0254, 0.3961, 0.3681], ["Sr", "6c", 0, 0, 0.1627], ["Tc", "6c", 0, 0, 0.4389], ["N", "18f", 0.0037, 0.3036, 0.5926]]}}, "notes_on_the_results": {"notes": ["The hull is built from a list of measured and predicted phases of these elements, in the same method. Most of those were relaxed by a learned potential and then loosely by DFT, which in a few left the potential's cell as it was. Where a further search of such a phase's structure and magnetic order ended lower and lowers the hull, that result counts.", "Through its 4 N, Li shares edges with 3 Li, 2 Sr and 1 Tc, and corners with 6 Li (Li–N–Li 92 to 125°), 4 Sr and 2 Tc. Through its 6 N, Sr shares edges with 6 Li and 3 Sr, and corners with 12 Li and 6 Tc. Through its 3 N, Tc shares edges with 3 Li, and corners with 6 Li and 6 Sr.", "The relaxed crystal is itself among the listed phases, one built by analogy with a form of Li₃SrMnN₃.", "No moments survive from a start with parallel spins.", "The band gap is indirect, from the zone-boundary point k = (0, 0.5, 1) to a point near k = (0.39, 0.21, 0.36). The least direct gap lies at a point near k = (0.36, 0.28, 0.37). Here k is in the reciprocal axes of the conventional cell.", "At its size, the gap in r²SCAN is typically 20 to 40% too narrow, by our tests, and can be under half the real one."]}, "run_times": {"relaxation_and_ground_state": ["The learned potential PET-MAD, first guess at the structure, which DFT may not use (16 atoms): 19 s on 4 vCPUs (AMD EPYC).", "r²SCAN single point, 2 runs (16 atoms): 11 s (200 k-points) and 13 s (4×4×4 k-mesh, spin-polarised) on 4 vCPUs.", "r²SCAN relaxation (16 atoms, 100 k-points, 6 steps): 8 s on 16 vCPUs (AMD EPYC).", "r²SCAN single point with band energies (16 atoms, 4×4×4 k-mesh, bands at 69 k-points): 5 s on 16 vCPUs (AMD EPYC).", "r²SCAN single point with band energies, 2 runs (16 atoms, 4×4×4 k-mesh): 13 s (bands at 49 k-points) and 14 s (bands at 45 k-points) on 4 vCPUs.", "Together these used 8.1 vCPU-minutes."]}}